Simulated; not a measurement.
{"material": "monolayer GaSe on Ni(100)", "family": "contacts to monolayer semiconductors", "design": {"channel": "GaSe", "contact": "Ni", "face": "(100)"}, "system": "monolayer GaSe on Ni(100)", "channel": "GaSe", "contact": "Ni", "contact_structure": "fcc", "contact_face": "(100)", "method": "One unstrained sheet on a slab of the contact, relaxed in r²SCAN+rVV10 by our DFT code, with 0.1 eV of Gaussian smearing, from a structure that the learned potential PET-MAD had chosen and relaxed. The free sheet's HSE06 band edges, with spin–orbit shifts from r²SCAN in VASP, are placed by the electrostatic potential at the sheet's innermost atoms. The values are the cells' weighted mean.", "check_against_measurements": {"summary": "Against published spectra of 18 monolayers on clean conductors (such as those of Bruix et al.), hole barriers were 0.20 eV off (root mean square, and 0.64 at worst), and the change from one channel to another 0.13 eV off, while three monolayer transistors' electron barriers (Xing et al. and Liu et al.) were 0.16 to 0.63 eV under the calculated ones. The change from one contact to another is much less sure: in those spectra it was 0.23 eV off, no better than predicting no change (0.20), and in devices, mostly of thicker flakes that were calculated as one sheet, it was 0.34 eV off against 0.42, a gain that rests on one laboratory's series, with only 5 of 14 large calculated changes measured at half their size or more. One more measured contact gave no result, as its relaxation didn't settle. A later comparison, with one spectrum each of MoSSe, WSSe, PtTe₂, phosphorene, arsenene and PbI₂ (such as that of Sakano et al.), was worse: their hole barriers were 0.38 eV off (0.73 for phosphorene), and a change of channel 0.41 eV, against 0.73 for predicting none. Beyond those, only the dichalcogenides of Mo and W, PtSe₂, InSe and GaSe were compared. The other properties, the metallic compounds and most of the other contacts weren't.", "properties": {"electron barrier": {"bar": "missed, with an error of 0.23 eV in a change of contact in spectra, against 0.20 for predicting no change, though it met the bar in devices and, over all the spectra, for a change of channel", "least_change_taken_as_resolved": "0.45 eV"}, "hole barrier": {"bar": "missed, with an error of 0.23 eV in a change of contact in spectra, against 0.20 for predicting no change, though it met the bar in devices and, over all the spectra, for a change of channel", "least_change_taken_as_resolved": "0.45 eV"}}, "failed": {"a barrier's change between two contacts, against spectra": "an error in a change of 0.23 eV, against a bar of 0.40 and 0.20 for predicting no change, though it beat that against devices"}}, "limits": "This is an ideal, clean and static contact to an undoped sheet, unlike a metal that is evaporated straight onto one. The free sheet's edges are moved rigidly, which leaves out the contact's screening of the gap and the mixing of their states. Barriers read from transistors can be far lower. Only pure Fe, Co and Ni have spin, and no charge density wave is looked for, though a contact's free top layer can relax into one. The sheet can shift one thin slab's work function by up to about 0.3 eV.", "caution": "Some of these results are doubtful; see the notes after them.", "definitions": "The electron barrier is the sheet's conduction edge less the Fermi level, and the hole barrier the Fermi level less its valence edge. The spacing is between the two facing planes of atoms. The work of separation parts the two without letting either relax.", "free_sheet": {"structure": "GaSe type", "lattice_A": [3.75, 3.75], "ionisation_energy_eV": 6.312, "electron_affinity_eV": 3.324}, "values": {"electron_barrier_eV": 0.938, "hole_barrier_eV": 2.05, "work_function_of_slab_underside_eV": 5.045, "vacuum_level_change_on_adding_sheet_eV": -0.765, "rigid_work_of_separation_J_per_m2": 1.132, "spacing_between_outer_planes_A": 2.165}, "cells": [{"contact_thickness": "5 planes", "contact_strains": [0.042, -0.027], "area_A2": 73.08, "weight": 0.5, "values": {"electron_barrier_eV": 0.938, "hole_barrier_eV": 2.05, "work_function_of_slab_underside_eV": 5.046, "vacuum_level_change_on_adding_sheet_eV": -0.765, "rigid_work_of_separation_J_per_m2": 1.126, "spacing_between_outer_planes_A": 2.165}, "largest_force_eV_per_A": 0.009, "structure_from_learned_potential": {"cell_A": [[-7.5, 0.0, 0.0], [1.875, -9.743, 0.0], [0.0, 0.0, 27.82]], "symbols": ["Ga", "Ga", "Se", "Se", "Ga", "Ga", "Se", "Se", "Ga", "Ga", "Se", "Se", "Ga", "Ga", "Se", "Se", "Ga", "Ga", "Se", "Se", "Ga", "Ga", "Se", "Se", "Ni", "Ni", "Ni", "Ni", "Ni", "Ni", "Ni", "Ni", "Ni", "Ni", "Ni", "Ni", "Ni", "Ni", "Ni", "Ni", "Ni", "Ni", "Ni", "Ni", "Ni", "Ni", "Ni", "Ni", "Ni", "Ni", "Ni", "Ni", "Ni", "Ni", "Ni", "Ni", "Ni", "Ni", "Ni", "Ni", "Ni", "Ni", "Ni", "Ni", "Ni", "Ni", "Ni", "Ni", "Ni", "Ni", "Ni", "Ni", "Ni", "Ni", "Ni", "Ni", "Ni", "Ni", "Ni", "Ni", "Ni", "Ni", "Ni", "Ni"], "positions_A": [[-8.226, -9.901, 19.534], [-8.225, -9.935, 17.05], [-8.223, -7.728, 20.725], [-8.198, -7.683, 16.037], [-10.125, -6.632, 19.614], [-10.111, -6.604, 17.172], [-10.106, -4.439, 20.738], [-10.116, -4.425, 16.019], [-4.48, -9.849, 19.574], [-4.466, -9.87, 17.09], [-4.472, -7.713, 20.82], [-4.43, -7.688, 15.875], [-6.321, -6.606, 19.631], [-6.275, -6.621, 17.179], [-6.36, -4.447, 20.816], [-6.375, -4.528, 15.859], [-8.203, -3.366, 19.585], [-8.18, -3.332, 17.105], [-8.228, -1.199, 20.753], [-8.186, -1.194, 15.784], [-4.514, -3.36, 19.593], [-4.559, -3.361, 17.12], [-4.478, -1.192, 20.754], [-4.506, -1.22, 15.801], [-5.484, -7.318, 13.796], [-5.296, -4.865, 13.791], [-5.14, -2.429, 13.781], [-4.98, -0.006, 13.777], [-2.992, -7.324, 13.812], [-2.791, -4.867, 13.801], [-2.654, -2.437, 13.732], [-2.496, -0.008, 13.733], [-0.49, -7.32, 13.81], [-0.292, -4.864, 13.804], [-0.166, -2.428, 13.78], [-0.015, -0.003, 13.774], [0.703, -8.516, 12.085], [0.857, -6.1, 12.1], [-6.483, -3.639, 12.098], [-6.327, -1.218, 12.077], [-4.298, -8.54, 12.096], [-4.138, -6.083, 12.102], [-3.987, -3.662, 12.083], [-3.827, -1.221, 12.062], [-1.812, -8.516, 12.087], [-1.641, -6.092, 12.111], [-1.47, -3.665, 12.083], [-1.327, -1.219, 12.06], [-2.5, 0.0, 10.371], [-0.469, -7.308, 10.371], [-0.312, -4.872, 10.371], [-0.156, -2.436, 10.371], [0.0, 0.0, 10.371], [-5.469, -7.308, 10.371], [-5.313, -4.872, 10.371], [-5.157, -2.436, 10.371], [-5.0, 0.0, 10.371], [-2.969, -7.308, 10.371], [-2.813, -4.872, 10.371], [-2.656, -2.436, 10.371], [-3.828, -1.218, 8.655], [-1.797, -8.526, 8.655], [-1.641, -6.09, 8.655], [-1.484, -3.654, 8.655], [-1.328, -1.218, 8.655], [0.703, -8.526, 8.655], [0.859, -6.09, 8.655], [-6.485, -3.654, 8.655], [-6.328, -1.218, 8.655], [-4.297, -8.526, 8.655], [-4.141, -6.09, 8.655], [-3.985, -3.654, 8.655], [-5.157, -2.436, 7.0], [-5.0, 0.0, 7.0], [-2.969, -7.308, 7.0], [-2.813, -4.872, 7.0], [-2.656, -2.436, 7.0], [-2.5, 0.0, 7.0], [-0.469, -7.308, 7.0], [-0.312, -4.872, 7.0], [-0.156, -2.436, 7.0], [0.0, 0.0, 7.0], [-5.469, -7.308, 7.0], [-5.313, -4.872, 7.0]]}, "structure_after_dft": {"cell_A": [[-7.5, 0.0, 0.0], [1.875, -9.743, 0.0], [0.0, 0.0, 27.82]], "symbols": ["Ga", "Ga", "Se", "Se", "Ga", "Ga", "Se", "Se", "Ga", "Ga", "Se", "Se", "Ga", "Ga", "Se", "Se", "Ga", "Ga", "Se", "Se", "Ga", "Ga", "Se", "Se", "Ni", "Ni", "Ni", "Ni", "Ni", "Ni", "Ni", "Ni", "Ni", "Ni", "Ni", "Ni", "Ni", "Ni", "Ni", "Ni", "Ni", "Ni", "Ni", "Ni", "Ni", "Ni", "Ni", "Ni", "Ni", "Ni", "Ni", "Ni", "Ni", "Ni", "Ni", "Ni", "Ni", "Ni", "Ni", "Ni", "Ni", "Ni", "Ni", "Ni", "Ni", "Ni", "Ni", "Ni", "Ni", "Ni", "Ni", "Ni", "Ni", "Ni", "Ni", "Ni", "Ni", "Ni", "Ni", "Ni", "Ni", "Ni", "Ni", "Ni"], "positions_A": [[-8.221, -9.897, 19.594], [-8.227, -9.923, 17.128], [-8.219, -7.734, 20.78], [-8.203, -7.672, 16.081], [-10.115, -6.635, 19.676], [-10.128, -6.616, 17.242], [-10.1, -4.452, 20.797], [-10.118, -4.447, 16.062], [-4.476, -9.86, 19.622], [-4.478, -9.899, 17.164], [-4.472, -7.724, 20.848], [-4.456, -7.71, 15.938], [-6.327, -6.616, 19.686], [-6.284, -6.615, 17.252], [-6.353, -4.452, 20.845], [-6.356, -4.52, 15.919], [-8.209, -3.386, 19.637], [-8.181, -3.344, 17.178], [-8.225, -1.213, 20.781], [-8.203, -1.205, 15.828], [-4.494, -3.373, 19.654], [-4.542, -3.355, 17.201], [-4.473, -1.2, 20.788], [-4.502, -1.215, 15.848], [-5.48, -7.311, 13.806], [-5.297, -4.87, 13.797], [-5.152, -2.429, 13.772], [-4.986, -0.0, 13.773], [-2.972, -7.312, 13.792], [-2.8, -4.86, 13.816], [-2.657, -2.435, 13.735], [-2.501, -0.001, 13.723], [-0.481, -7.324, 13.824], [-0.307, -4.876, 13.791], [-0.165, -2.431, 13.774], [-0.015, 0.003, 13.768], [0.706, -8.518, 12.085], [0.86, -6.107, 12.104], [-6.484, -3.639, 12.102], [-6.329, -1.215, 12.078], [-4.297, -8.537, 12.099], [-4.139, -6.074, 12.104], [-3.986, -3.656, 12.088], [-3.823, -1.219, 12.072], [-1.812, -8.518, 12.083], [-1.64, -6.09, 12.109], [-1.47, -3.661, 12.087], [-1.333, -1.22, 12.071], [-2.5, 0.0, 10.36], [-0.469, -7.308, 10.36], [-0.312, -4.872, 10.36], [-0.156, -2.436, 10.36], [0.0, 0.0, 10.36], [-5.469, -7.308, 10.36], [-5.313, -4.872, 10.36], [-5.157, -2.436, 10.36], [-5.0, 0.0, 10.36], [-2.969, -7.308, 10.36], [-2.813, -4.872, 10.36], [-2.656, -2.436, 10.36], [-3.828, -1.218, 8.613], [-1.797, -8.526, 8.613], [-1.641, -6.09, 8.613], [-1.484, -3.654, 8.613], [-1.328, -1.218, 8.613], [0.703, -8.526, 8.613], [0.859, -6.09, 8.613], [-6.485, -3.654, 8.613], [-6.328, -1.218, 8.613], [-4.297, -8.526, 8.613], [-4.141, -6.09, 8.613], [-3.985, -3.654, 8.613], [-5.157, -2.436, 6.953], [-5.0, 0.0, 6.953], [-2.969, -7.308, 6.953], [-2.813, -4.872, 6.953], [-2.656, -2.436, 6.953], [-2.5, 0.0, 6.953], [-0.469, -7.308, 6.953], [-0.312, -4.872, 6.953], [-0.156, -2.436, 6.953], [0.0, 0.0, 6.953], [-5.469, -7.308, 6.953], [-5.313, -4.872, 6.953]]}}, {"contact_thickness": "6 planes", "contact_strains": [0.042, -0.027], "area_A2": 73.08, "weight": 0.5, "values": {"electron_barrier_eV": 0.939, "hole_barrier_eV": 2.049, "work_function_of_slab_underside_eV": 5.045, "vacuum_level_change_on_adding_sheet_eV": -0.766, "rigid_work_of_separation_J_per_m2": 1.137, "spacing_between_outer_planes_A": 2.166}, "largest_force_eV_per_A": 0.033, "structure_from_learned_potential": {"cell_A": [[-7.5, 0.0, 0.0], [1.875, -9.743, 0.0], [0.0, 0.0, 29.539]], "symbols": ["Ga", "Ga", "Se", "Se", "Ga", "Ga", "Se", "Se", "Ga", "Ga", "Se", "Se", "Ga", "Ga", "Se", "Se", "Ga", "Ga", "Se", "Se", "Ga", "Ga", "Se", "Se", "Ni", "Ni", "Ni", "Ni", "Ni", "Ni", "Ni", "Ni", "Ni", "Ni", "Ni", "Ni", "Ni", "Ni", "Ni", "Ni", "Ni", "Ni", "Ni", "Ni", "Ni", "Ni", "Ni", "Ni", "Ni", "Ni", "Ni", "Ni", "Ni", "Ni", "Ni", "Ni", "Ni", "Ni", "Ni", "Ni", "Ni", "Ni", "Ni", "Ni", "Ni", "Ni", "Ni", "Ni", "Ni", "Ni", "Ni", "Ni", "Ni", "Ni", "Ni", "Ni", "Ni", "Ni", "Ni", "Ni", "Ni", "Ni", "Ni", "Ni", "Ni", "Ni", "Ni", "Ni", "Ni", "Ni", "Ni", "Ni", "Ni", "Ni", "Ni", "Ni"], "positions_A": [[-10.119, -6.635, 21.335], [-10.107, -6.607, 18.892], [-10.098, -4.44, 22.452], [-10.114, -4.428, 17.739], [-12.01, -3.364, 21.311], [-12.058, -3.365, 18.839], [-11.972, -1.197, 22.472], [-12.003, -1.224, 17.52], [-6.315, -6.612, 21.349], [-6.273, -6.626, 18.897], [-6.353, -4.453, 22.535], [-6.372, -4.533, 17.578], [-8.192, -3.369, 21.3], [-8.176, -3.334, 18.821], [-8.22, -1.203, 22.468], [-8.181, -1.195, 17.504], [-10.094, -0.163, 21.252], [-10.096, -0.196, 18.769], [-10.092, 2.011, 22.443], [-10.071, 2.056, 17.756], [-6.347, -0.107, 21.292], [-6.336, -0.128, 18.808], [-6.341, 2.027, 22.539], [-6.301, 2.054, 17.594], [-5.484, -7.319, 15.513], [-5.294, -4.865, 15.508], [-5.139, -2.428, 15.498], [-4.98, -0.006, 15.494], [-2.993, -7.324, 15.528], [-2.789, -4.867, 15.519], [-2.654, -2.436, 15.449], [-2.496, -0.008, 15.448], [-0.491, -7.321, 15.528], [-0.291, -4.866, 15.523], [-0.165, -2.429, 15.498], [-0.016, -0.004, 15.49], [0.703, -8.516, 13.802], [0.858, -6.1, 13.819], [-6.483, -3.639, 13.816], [-6.327, -1.219, 13.794], [-4.299, -8.54, 13.813], [-4.138, -6.083, 13.82], [-3.986, -3.662, 13.801], [-3.826, -1.22, 13.778], [-1.812, -8.516, 13.804], [-1.64, -6.092, 13.829], [-1.469, -3.666, 13.802], [-1.326, -1.22, 13.777], [-2.5, 0.0, 12.089], [-0.469, -7.308, 12.089], [-0.312, -4.872, 12.089], [-0.156, -2.436, 12.089], [0.0, 0.0, 12.089], [-5.469, -7.308, 12.089], [-5.313, -4.872, 12.089], [-5.157, -2.436, 12.089], [-5.0, 0.0, 12.089], [-2.969, -7.308, 12.089], [-2.813, -4.872, 12.089], [-2.656, -2.436, 12.089], [-3.828, -1.218, 10.371], [-1.797, -8.526, 10.371], [-1.641, -6.09, 10.371], [-1.484, -3.654, 10.371], [-1.328, -1.218, 10.371], [0.703, -8.526, 10.371], [0.859, -6.09, 10.371], [-6.485, -3.654, 10.371], [-6.328, -1.218, 10.371], [-4.297, -8.526, 10.371], [-4.141, -6.09, 10.371], [-3.985, -3.654, 10.371], [-5.157, -2.436, 8.656], [-5.0, 0.0, 8.656], [-2.969, -7.308, 8.656], [-2.813, -4.872, 8.656], [-2.656, -2.436, 8.656], [-2.5, 0.0, 8.656], [-0.469, -7.308, 8.656], [-0.312, -4.872, 8.656], [-0.156, -2.436, 8.656], [0.0, 0.0, 8.656], [-5.469, -7.308, 8.656], [-5.313, -4.872, 8.656], [-6.485, -3.654, 7.0], [-6.328, -1.218, 7.0], [-4.297, -8.526, 7.0], [-4.141, -6.09, 7.0], [-3.985, -3.654, 7.0], [-3.828, -1.218, 7.0], [-1.797, -8.526, 7.0], [-1.641, -6.09, 7.0], [-1.484, -3.654, 7.0], [-1.328, -1.218, 7.0], [0.703, -8.526, 7.0], [0.859, -6.09, 7.0]]}, "structure_after_dft": {"cell_A": [[-7.5, 0.0, 0.0], [1.875, -9.743, 0.0], [0.0, 0.0, 29.539]], "symbols": ["Ga", "Ga", "Se", "Se", "Ga", "Ga", "Se", "Se", "Ga", "Ga", "Se", "Se", "Ga", "Ga", "Se", "Se", "Ga", "Ga", "Se", "Se", "Ga", "Ga", "Se", "Se", "Ni", "Ni", "Ni", "Ni", "Ni", "Ni", "Ni", "Ni", "Ni", "Ni", "Ni", "Ni", "Ni", "Ni", "Ni", "Ni", "Ni", "Ni", "Ni", "Ni", "Ni", "Ni", "Ni", "Ni", "Ni", "Ni", "Ni", "Ni", "Ni", "Ni", "Ni", "Ni", "Ni", "Ni", "Ni", "Ni", "Ni", "Ni", "Ni", "Ni", "Ni", "Ni", "Ni", "Ni", "Ni", "Ni", "Ni", "Ni", "Ni", "Ni", "Ni", "Ni", "Ni", "Ni", "Ni", "Ni", "Ni", "Ni", "Ni", "Ni", "Ni", "Ni", "Ni", "Ni", "Ni", "Ni", "Ni", "Ni", "Ni", "Ni", "Ni", "Ni"], "positions_A": [[-10.109, -6.637, 21.4], [-10.123, -6.611, 18.964], [-10.096, -4.454, 22.524], [-10.117, -4.442, 17.788], [-11.989, -3.376, 21.377], [-12.044, -3.353, 18.923], [-11.967, -1.202, 22.508], [-12.0, -1.215, 17.567], [-6.32, -6.62, 21.404], [-6.273, -6.611, 18.97], [-6.348, -4.457, 22.567], [-6.357, -4.518, 17.64], [-8.205, -3.39, 21.362], [-8.18, -3.343, 18.904], [-8.217, -1.214, 22.498], [-8.194, -1.203, 17.553], [-10.091, -0.159, 21.308], [-10.098, -0.18, 18.841], [-10.087, 2.003, 22.498], [-10.072, 2.075, 17.809], [-6.344, -0.119, 21.339], [-6.344, -0.148, 18.881], [-6.342, 2.014, 22.569], [-6.32, 2.036, 17.655], [-5.479, -7.31, 15.528], [-5.296, -4.866, 15.521], [-5.146, -2.424, 15.492], [-4.983, 0.003, 15.493], [-2.971, -7.309, 15.513], [-2.798, -4.855, 15.542], [-2.655, -2.432, 15.455], [-2.502, -0.002, 15.439], [-0.481, -7.327, 15.55], [-0.304, -4.878, 15.512], [-0.167, -2.428, 15.498], [-0.018, 0.006, 15.49], [0.705, -8.514, 13.808], [0.861, -6.106, 13.827], [-6.482, -3.64, 13.826], [-6.329, -1.214, 13.802], [-4.299, -8.534, 13.821], [-4.139, -6.072, 13.827], [-3.983, -3.658, 13.812], [-3.826, -1.219, 13.794], [-1.81, -8.516, 13.805], [-1.638, -6.089, 13.835], [-1.471, -3.66, 13.811], [-1.329, -1.219, 13.794], [-2.5, 0.0, 12.085], [-0.469, -7.308, 12.085], [-0.312, -4.872, 12.085], [-0.156, -2.436, 12.085], [0.0, 0.0, 12.085], [-5.469, -7.308, 12.085], [-5.313, -4.872, 12.085], [-5.157, -2.436, 12.085], [-5.0, 0.0, 12.085], [-2.969, -7.308, 12.085], [-2.813, -4.872, 12.085], [-2.656, -2.436, 12.085], [-3.828, -1.218, 10.355], [-1.797, -8.526, 10.355], [-1.641, -6.09, 10.355], [-1.484, -3.654, 10.355], [-1.328, -1.218, 10.355], [0.703, -8.526, 10.355], [0.859, -6.09, 10.355], [-6.485, -3.654, 10.355], [-6.328, -1.218, 10.355], [-4.297, -8.526, 10.355], [-4.141, -6.09, 10.355], [-3.985, -3.654, 10.355], [-5.157, -2.436, 8.608], [-5.0, 0.0, 8.608], [-2.969, -7.308, 8.608], [-2.813, -4.872, 8.608], [-2.656, -2.436, 8.608], [-2.5, 0.0, 8.608], [-0.469, -7.308, 8.608], [-0.312, -4.872, 8.608], [-0.156, -2.436, 8.608], [0.0, 0.0, 8.608], [-5.469, -7.308, 8.608], [-5.313, -4.872, 8.608], [-6.485, -3.654, 6.948], [-6.328, -1.218, 6.948], [-4.297, -8.526, 6.948], [-4.141, -6.09, 6.948], [-3.985, -3.654, 6.948], [-3.828, -1.218, 6.948], [-1.797, -8.526, 6.948], [-1.641, -6.09, 6.948], [-1.484, -3.654, 6.948], [-1.328, -1.218, 6.948], [0.703, -8.526, 6.948], [0.859, -6.09, 6.948]]}}], "notes_on_the_results": {"notes": ["the sheet is chemically bound, by over 1 J/m², so mixed states may lie in its gap, and the barriers only say where the free sheet's edges would lie"]}, "run_times": ["starting structure from the learned potential PET-MAD, 2 runs (84 to 96 atoms): 68 to 72 s each on 16 vCPUs (AMD EPYC).", "r²SCAN+rVV10 relaxation in our DFT code, 2 runs (84 to 96 atoms): 1,641 to 2,165 s each on 60 vCPUs (Intel Xeon).", "r²SCAN+rVV10 single point in our DFT code, 2 runs (84 to 96 atoms): 2,151 to 2,157 s each on 60 vCPUs (AMD EPYC, Intel Xeon).", "r²SCAN+rVV10 single points on the whole and its two parts in our DFT code, 2 runs (84 to 96 atoms): 907 to 1,720 s each on 60 vCPUs (AMD EPYC, Intel Xeon)."]}